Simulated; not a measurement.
{"formula": "C15H15NO5", "space_group": "P-1", "property": "Bader charges", "method": {"name": "r²SCAN+rVV10, with Bader's analysis of the density", "program": "our DFT code", "known_error": "In our tests on over 100 crystals, our DFT code's and VASP's mean charges of an element differed by 0.01 e in the median, and by about 0.3 e at most, in perchlorates, where our DFT code's match a calculation with all the electrons."}, "notes": ["Sites are numbered by element in the order of the structure's list, and are given only where an element's atoms differ by 0.05 e or more.", "A Bader charge is not an oxidation state: in a salt it's usually smaller, and in an alloy it also counts how the atoms share the space.", "Our own script averages the atoms' charges, and gives any maximum of the density on a bond between two like atoms of a non-metal or metalloid to those atoms.", "The remaining notes are on the crystal's structure and ground state.", "In a crystal of molecules, the gap in r²SCAN+rVV10 was typically 35 to 45% narrower than by G₀W₀ in our tests."], "values": {"mean_charges_e": {"C": 0.28, "H": 0.23, "O": -1.24, "N": -1.37}, "charges_of_unlike_sites_e": {"C1": 0.36, "C2": -0.03, "C3": 0.57, "C4": -0.02, "C5": -0.04, "C6": 0.04, "C7": -0.02, "C8": -0.01, "C9": -0.03, "C10": 1.73, "C11": -0.03, "C12": 0.64, "C13": 0.57, "C14": 0.42, "C15": 0.0, "H1": 0.07, "H2": 0.11, "H3": 0.17, "H4": 0.06, "H5": 0.54, "H6": 0.04, "H7": 0.08, "H8": 0.08, "H9": 0.07, "H10": 0.62, "H11": 0.61, "H12": 0.08, "H13": 0.08, "H14": 0.66, "H15": 0.13, "O1": -1.25, "O2": -1.27, "O3": -1.28, "O4": -1.23, "O5": -1.16}, "mean_basin_volumes_Å3": {"C": 9.5, "H": 4.7, "O": 16.3, "N": 13.1}}, "structure": {"cell": {"a": 8.46, "b": 8.771, "c": 10.652, "alpha": 113.87, "beta": 90.69, "gamma": 117.5}, "sites": [["C", "2i", 0.0275, 0.3833, 0.3197], ["C", "2i", 0.0425, 0.2258, 0.4561], ["C", "2i", 0.0284, 0.4544, 0.7965], ["C", "2i", 0.0596, 0.7703, 0.6453], ["C", "2i", 0.0625, 0.2547, 0.8823], ["C", "2i", 0.1274, 0.4417, 0.8951], ["C", "2i", 0.1503, 0.2226, 0.9697], ["C", "2i", 0.2105, 0.5281, 0.3878], ["C", "2i", 0.2251, 0.3681, 0.5223], ["C", "2i", 0.2593, 0.9242, 0.7067], ["C", "2i", 0.308, 0.5205, 0.4883], ["C", "2i", 0.2867, 0.6018, 0.0049], ["C", "2i", 0.3091, 0.3823, 0.0757], ["C", "2i", 0.3375, 0.1853, 0.165], ["C", "2i", 0.3737, 0.57, 0.0944], ["H", "2i", 0.0267, 0.8921, 0.5175], ["H", "2i", 0.0601, 0.8646, 0.2005], ["H", "2i", 0.0956, 0.6797, 0.2757], ["H", "2i", 0.1012, 0.0773, 0.9545], ["H", "2i", 0.196, 0.737, 0.8403], ["H", "2i", 0.2162, 0.1557, 0.2081], ["H", "2i", 0.2789, 0.6462, 0.3615], ["H", "2i", 0.302, 0.3615, 0.6002], ["H", "2i", 0.3055, 0.0686, 0.0597], ["H", "2i", 0.3236, 0.9924, 0.467], ["H", "2i", 0.4389, 0.9672, 0.3576], ["H", "2i", 0.4502, 0.6345, 0.5385], ["H", "2i", 0.445, 0.2009, 0.2343], ["H", "2i", 0.4654, 0.8806, 0.0909], ["H", "2i", 0.4942, 0.69, 0.1787], ["O", "2i", 0.3266, 0.9715, 0.37], ["O", "2i", 0.3396, 0.948, 0.8203], ["O", "2i", 0.3372, 0.0208, 0.643], ["O", "2i", 0.3441, 0.7769, 0.017], ["O", "2i", 0.4095, 0.3677, 0.1634], ["N", "2i", 0.0731, 0.6101, 0.7821]], "relaxed_in": "r²SCAN+rVV10", "starting_structure": "a measured one from the Crystallography Open Database"}, "ground_state": {"method": "r²SCAN+rVV10", "program": "our DFT code", "energy_above_hull_meV_per_atom": 184, "magnetic_order": "none"}, "notes_on_the_results": {"notes": ["The remaining notes are on the crystal's structure and ground state.", "Its volume ends 7% smaller than in the measured structure from which it began. The calculation leaves out thermal and zero-point expansion."]}, "run_times": {"this_property": ["Our DFT code, r²SCAN+rVV10 single point with Bader charges (72 atoms, 80 k-points): 56 s on 16 vCPUs (Intel Xeon)."]}}